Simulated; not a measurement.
{"formula": "CaSc5", "space_group": "Cm", "property": "electric field gradients and quadrupole couplings", "method": {"name": "r²SCAN", "program": "dft", "known_error": "In our tests on 74 crystals, none a known magnet or with a U, 83 quadrupole couplings lay typically 10% from the measured ones, but small ones can be far off, and in four salts with nearly degenerate d orbitals Fe's Mössbauer splittings were mostly 1.6 to 3 times too large."}, "notes": ["The gradients are for atoms at rest. Vzz is the tensor's principal value of largest size. A coupling is the size of eQVzz/h, for the isotope's tabulated quadrupole moment Q (Stone, IAEA, INDC(NDS)-0833, 2021). A site's number counts its element's sites in the structure's order.", "The gradients are those of the magnetic state, whose order, uneven filling of the orbitals or slight distortion can give a site a gradient or an asymmetry that the structure's symmetry forbids. Where it makes a site's atoms differ, the largest is given. An NQR line leaves out the hyperfine field of that order, which would split it.", "The remaining notes are on the crystal's structure and ground state.", "r²SCAN can give a metal moments that are too large, or that the real one lacks, and can choose the wrong order."], "caution": "Some of these results are doubtful; see the notes after them.", "structure": {"cell": {"a": 12.469, "b": 3.362, "c": 8.004, "beta": 105.39}, "sites": [["Ca", "2a", 0, 0, 0], ["Sc", "2a", 0.0571, 0, 0.601], ["Sc", "2a", 0.3255, 0, 0.6572], ["Sc", "2a", 0.3783, 0, 0.2891], ["Sc", "2a", 0.6689, 0, 0.3449], ["Sc", "2a", 0.7274, 0, 0.9351]], "relaxed_in": "r²SCAN", "starting_structure": "a guess, made by putting other elements into a known structure and scaling its cell"}, "values": {"sites": {"Ca": {"Vzz_1e21_V_per_m2": 1.83, "asymmetry": 0.45, "isotope": "43Ca", "quadrupole_coupling_size_MHz": 1.8, "highest_NQR_line_MHz": 0.378}, "Sc1": {"Vzz_1e21_V_per_m2": 0.7, "asymmetry": 0.75, "Vzz_axis": "at 51° to its shortest bond (to Sc)", "isotope": "45Sc", "quadrupole_coupling_size_MHz": 3.74, "highest_NQR_line_MHz": 0.754}, "Sc2": {"Vzz_1e21_V_per_m2": -0.27, "asymmetry": 0.36, "Vzz_axis": "at 18° to its shortest bond (to Sc)", "isotope": "45Sc", "quadrupole_coupling_size_MHz": 1.46, "highest_NQR_line_MHz": 0.308}, "Sc3": {"Vzz_1e21_V_per_m2": -0.79, "asymmetry": 0.34, "Vzz_axis": "along a (towards a neighbouring Sc)", "isotope": "45Sc", "quadrupole_coupling_size_MHz": 4.21, "highest_NQR_line_MHz": 0.891}, "Sc4": {"Vzz_1e21_V_per_m2": -1.61, "asymmetry": 0.86, "Vzz_axis": "along b (towards a neighbouring Sc)", "isotope": "45Sc", "quadrupole_coupling_size_MHz": 8.57, "highest_NQR_line_MHz": 1.69}, "Sc5": {"Vzz_1e21_V_per_m2": 1.36, "asymmetry": 0.52, "Vzz_axis": "towards a neighbouring Ca", "isotope": "45Sc", "quadrupole_coupling_size_MHz": 7.24, "highest_NQR_line_MHz": 1.51}}}, "ground_state": {"method": "r²SCAN", "program": "dft", "energy_above_hull_meV_per_atom": 104, "magnetic_order": "antiferromagnetic"}, "notes_on_the_results": {"notes": ["At Ca, a coarser mesh of k-points may change the gradient by up to a quarter, or by 0.04 × 10²¹ V/m² where it is small.", "Where the asymmetry is near 1, Vzz's sign and axis say little."]}, "run_times": {"this_property": ["r²SCAN single point with electric field gradients, 2 runs (12 atoms, spin-polarised): 83 s (300 k-points) and 2.3 min (576 k-points) on 16 vCPUs (AMD EPYC)."]}}